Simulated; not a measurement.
{"formula": "BaCa2Si3O9", "space_group": "P-1", "property": "point defect", "of": {"defect": "Ca on Ba's site"}, "method": {"name": "HSE06 supercell at one k-point, with the atoms held where r²SCAN left them after a search in PBEsol, and corrected for its size", "program": "VASP 6.6.1, with our DFT code for the band gap and the permittivities, and pydefect 0.10.1 for the correction"}, "notes": ["Charges from +2 to −2 were calculated, in a supercell of 90 atoms whose images lie 10.5 Å apart. There, at one mean-value k-point, away from Γ, VASP relaxed 16 defect structures with PBEsol, and then, with r²SCAN, the best at each charge that the defect held. A relaxation stops, often at its first step in the second functional, once it is predicted to gain under 4 meV more in the first or 8 meV in the second, and that gain is counted. One that runs out of steps may have up to 50 meV left. The size correction (after Kumagai and Oba) uses a static permittivity of 8.8 to 12.1 by axis.", "An electron that might trap itself beside it wasn't sought.", "The remaining notes are on the crystal's structure and ground state.", "The gap in r²SCAN is typically 20 to 30% too narrow, by our tests."], "caution": "Some of these results are doubtful; see the notes after them.", "structure": {"cell": {"a": 6.693, "b": 6.759, "c": 9.622, "alpha": 88.28, "beta": 69.79, "gamma": 77.73}, "sites": [["Ba", "2i", 0.1691, 0.4515, 0.1514], ["Ca", "2i", 0.2261, 0.9379, 0.8277], ["Ca", "2i", 0.2749, 0.2208, 0.4891], ["Si", "2i", 0.2306, 0.7351, 0.4809], ["Si", "2i", 0.2917, 0.9413, 0.1951], ["Si", "2i", 0.3766, 0.4036, 0.7764], ["O", "2i", 0.0385, 0.6407, 0.5866], ["O", "2i", 0.138, 0.8618, 0.3548], ["O", "2i", 0.1534, 0.0087, 0.0892], ["O", "2i", 0.2275, 0.601, 0.8755], ["O", "2i", 0.2337, 0.2669, 0.7366], ["O", "2i", 0.337, 0.8729, 0.5557], ["O", "2i", 0.4001, 0.1134, 0.2328], ["O", "2i", 0.4252, 0.5454, 0.3722], ["O", "2i", 0.4826, 0.7298, 0.1242]], "relaxed_in": "r²SCAN", "starting_structure": "a measured one from the Crystallography Open Database"}, "values": {"stable_charges": null, "transition_levels": null}, "ground_state": {"method": "r²SCAN", "program": "our DFT code", "energy_above_hull_meV_per_atom": 0, "magnetic_order": "none"}, "notes_on_the_results": {"notes": ["VASP then ran HSE06 on two of the defect's structures and on the perfect cell, with the atoms held. Those are the states that were stable in r²SCAN or might become so, and the hybrid hasn't tested any other charge. The valence-band top is the perfect cell's highest level, moved by r²SCAN's step from its k-point to the true top, and the gap of 6.5 eV is HSE06's by our DFT code.", "Its levels in HSE06 aren't settled, since the study in r²SCAN, with self-interaction taken out, traps a hole on it, and the hybrid binds it less than that study does, and by under 0.6 eV if at all, on a structure from that study.", "Counting from the valence-band top, the study from r²SCAN's energies, in the same gap, has (+1/0) at 1.06 eV. That study's energy at a charge of +1 isn't plain r²SCAN's, whose self-interaction tends to spread a carrier. The trapped hole's energy is taken from its orbital, as calculated in the same structure without that carrier. Not all of that study's levels are settled.", "These further numbers aren't settled. By HSE06's own states, at +1 and 0, (+1/0) lies 0.35 eV above the valence-band top."], "on_the_method": {"known_error": "This sort of defect wasn't checked systematically, but donors' levels deeper than 0.1 eV were 0.3 eV from measured ones on average, and anion vacancies' 0.5 eV."}}, "run_times": {"this_property": ["Our DFT code, r²SCAN single point (30 atoms, 24 k-points): 13 s on 4 vCPUs (AMD EPYC).", "Our DFT code, HSE06 single point with band energies (30 atoms, 18 k-points, bands at 3 k-points): 3.0 min on 16 vCPUs (AMD EPYC).", "Our DFT code, r²SCAN single point with band energies (30 atoms, 60 k-points, bands at 4 k-points): 13 s on 16 vCPUs (AMD EPYC).", "Our DFT code, r²SCAN DFPT Γ-point phonons, permittivity and Born charges with their ground state (30 atoms, 24 k-points, further k-points of its own for the field's response): 80 s on 16 vCPUs (AMD EPYC).", "pydefect, finite-size charge corrections, 23 runs: 2 to 4 s each on 4 vCPUs (AMD EPYC), summing to 56 s.", "Its runs, timed or not, include those on the perfect crystal, and the semilocal search for the defect's structures."]}}